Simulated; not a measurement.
{"what": "Modifying a surface, as before an etch: added HCl, on GaN(10-10), with one NH₂ on each top Ga and one H on each top N", "coverage": "1 HCl molecule in the cell, which is 1.0 per nm², or 1/6 for each (1×1) cell of the unreconstructed face", "series": "The coverage changes, through 1, 2, 4, 6 and 8 in the cell.", "method": "Plane-wave PAW DFT in our DFT code, with a smooth cutoff centred on 570 eV, a Γ-centred 2×2 mesh, a dipole correction, and Gaussian smearing of 0.02 eV, extrapolated to zero. Slabs and gases were relaxed in r²SCAN+rVV10. RPBE, rev-vdW-DF2 and HSE06 are single points on the r²SCAN+rVV10 structures and lattice, and of those only rev-vdW-DF2 has dispersion. The cell keeps the untreated lattice, so a modified layer can be strained. Energies have no zero-point, thermal or spin–orbit terms, and none is a barrier. Each slab's energy had a search for lower electronic states, spin-polarised ones included (a lighter one in HSE06). Each gas is the lowest of a few shapes, in each functional's own lowest spin, which needn't be the measured ground state.", "starting_surface": "Ga₄₈H₃₆N₆₀, over 98.6 Å². The slab was cut from the bulk crystal, with 4 bilayers and the same ending on its back. That and the lowest 2 bilayers are held. The best arrangements from annealing with the learned potential PET-MAD-S were at most 0.01 eV lower in DFT.", "search": "Basin hopping with short anneals, on the learned potentials PET-MAD-XS and PET-MAD-S (1.6), which have no spin, tried 4,233 structures, with the added atoms on the surface, in its bonds and beneath it. The lowest structures on like materials, at a neighbouring coverage (after a further search) and with other added elements were also tried here, first on a learned potential. The surface's own atoms could move, but none was added or lost. A structure didn't count if a molecule had come off (but for a hydride that hydrogen bonds hold), if two like added atoms had bonded, if one lay among the held atoms, or if it stood over 6 Å above the starting top. DFT calculated 16 of them and relaxed 16, with PET-MAD-S choosing the optimiser's steps. The lowest in this cell needn't be the real surface's form, nor one that it can reach.", "known_errors": "This surface's values haven't been checked against measurements. On elemental metals, r²SCAN+rVV10 overbound 14 measured adatoms by a mean 12% of their bonds (0.41 eV), and RPBE erred by 5%. Against nine measured enthalpies of reactions among main-group gases, the bare electronic energies were off by a mean 2% (0.16 eV) in r²SCAN+rVV10, 8% in RPBE, 5% in rev-vdW-DF2 and 2% in HSE06. Against four of tungsten's fluorides, which also lack spin–orbit coupling, r²SCAN+rVV10 overbound by a mean 7% (0.9 eV). Removal energies haven't been checked against measurements, and aren't etch rates. They can jump by several eV between coverages, with how well the hole heals. Of about 1,600 whose remaining atoms another calculation also reached, a fifth were over 10% lower with the rest in its lowest known form. RPBE's removal energies can be far below the others'. In one test each on Si, TiN and HfO₂, relaxing the slabs in RPBE at its own volume raised them by 1, 5 and 19% (up to 0.65 eV), which closed under a fifth of that difference. A second search, twice as hard and from another seed, ended over 0.05 eV a cell above or below the first in 3 of 78 plain overlayers, and in 33 of 76 rebuilt layers. Those 33 differed by a median 3% of the mean reaction energy (0.04 eV), and four by over 10%. On the same structures and one k-point, VASP differed from our DFT code by a mean 0.7% in both 173 reaction energies (0.01 eV) and 100 removal energies (0.03 eV).", "lowest_structure_in_r²SCAN+rVV10": "The added atoms lie on the surface, and break none of its back bonds. Still whole: 0 of the 1 HCl. Formed, and still on the surface: 1 NH₃ (1 bonded to an atom of the surface).", "reaction_energies_eV (negative is downhill)": [{"reaction": "HCl(g) → HCl(surface, split or whole)", "mean_from_the_starting_surface": {"r²SCAN+rVV10": -1.64, "RPBE": -1.02, "rev-vdW-DF2": -1.52, "HSE06": -1.36}, "methods_on_its_sign": "they agree"}], "taking_off_an_atom": {"about": "The energy to take one atom of the surface into the gas, alone or with ligands from within 5 Å. PET-MAD-S ranked up to 12 unlike atoms that have enough within that reach, mostly with only their own and the nearest others, and DFT relaxed what the easiest of those left behind. That had no further search, so each value is an upper bound on its reaction's energy in this cell. A lone atom was taken from a modified site. Bonds and moves are net changes, since a like atom can drop into the hole. Only these products were tried.", "from_this_surface": [{"leaves_as": "NH₃(g)", "its_unpaired_electrons_in_r²SCAN+rVV10": 0, "energy_eV": {"r²SCAN+rVV10": 0.49, "RPBE": -0.05, "rev-vdW-DF2": 0.43, "HSE06": 0.22}, "methods_on_the_sign": "they disagree, though the two with dispersion agree", "bonds_cut": {"Ga–N": 1}, "net_bonds_gained_by_the_rest": {"Ga–Cl": 1}, "its_ligands": "It had 3 of its 3 ligands already.", "atoms_tried": 12, "largest_move_of_the_rest_Å": 2.9}]}, "the_modified_layer": {"about": "All in r²SCAN+rVV10, as means over each group. For the surface's own atoms, two numbers are the values before and after the modification. Bonds are judged by distance. A back bond joins two of the starting surface's atoms, other than H and terminal groups, and counts as broken once it's 25% longer or another atom has gone into it. ICOHP (more negative for a stronger covalent bond, and not a bond energy) and the bond order ICOBI come from our DFT code's own, still provisional projection, and compare only between bonds of the same elements. Bader's charges are left out where their basins are in doubt. Löwdin's depend on the projection, and show only trends.", "added_atoms": [{"atoms": "1 Cl, held by hydrogen bonds alone", "Bader_charge_e": -0.78, "Löwdin_charge_e": -0.63}, {"atoms": "1 H, bonded to 1 N", "height_over_those_Å": 0.18, "Bader_charge_e": 0.48, "Löwdin_charge_e": 0.33, "H–N": {"length_Å": 1.047, "ICOHP_eV": -8.55, "ICOBI": 0.76}}], "lowest_and_highest_added_atom_over_the_starting_top_Å": [-0.44, 0.26], "mean_distance_to_the_nearest_like_added_atom_Å": {"H": 10.35, "Cl": 10.35}, "the_surface's_atoms": [{"atoms": "1 N, bonded to 1 H of the added atoms", "rise_Å": 0.11, "Bader_charge_e": [-1.31, -1.25], "change_of_Löwdin_charge_e": 0.2}], "broken_back_bonds_in_the_cell": 0, "held_by_hydrogen_bonds_alone": {"Cl⁻": 1}}, "levels_eV": {"about": "The edges are the highest filled and lowest empty levels on the mesh, from the vacuum over the top face. The whole slab's are often states of its untreated back, so the upper half's take only levels with a third or more of their weight above about the starting slab's middle, and can jump by 1 eV or more as a level crosses that share. They are a thin slab's, which may be surface states, and aren't the bulk's ionisation energy or electron affinity.", "edges": {"r²SCAN+rVV10": {"before": {"whole_slab": [-5.07, -2.49], "upper_half": [-5.35, -2.49]}, "after": {"whole_slab": [-5.88, -3.28], "upper_half": [-5.96, -3.28]}}, "HSE06": {"before": {"whole_slab": [-5.7, -2.14], "upper_half": [-5.94, -2.14]}, "after": {"whole_slab": [-6.53, -2.95], "upper_half": [-6.62, -2.95]}}}, "rise_of_the_vacuum_level_over_the_held_atoms'_potential": {"r²SCAN+rVV10": 0.81, "RPBE": 0.79, "rev-vdW-DF2": 0.78, "HSE06": 0.83}}, "other_structures": {"others_that_r²SCAN+rVV10_relaxed_to_within_0.01_to_0.2_eV_a_cell": 6, "some_with_other_sites_or_bonds (which needn't be the next lowest)": [{"r²SCAN+rVV10_energy_above_this_one_eV_a_cell": 0.08, "added_atoms": "1 Cl bonded to 1 Ga; 1 H bonded to 1 N. Broken bonds of the surface's own: 0."}, {"r²SCAN+rVV10_energy_above_this_one_eV_a_cell": 0.47, "added_atoms": "1 Cl bonded to 1 Ga; 1 H bonded to 1 N. Broken bonds of the surface's own: 2."}]}, "structure": {"about": "Relaxed in r²SCAN+rVV10, in Cartesian Å, and without its 96 deepest atoms.", "cell": [[10.845, 0.0, 0.0], [-4.937, 9.095, 0.0], [0.0, 0.0, 34.0]], "added": ["Cl 3.51 7.29 16.32", "H 9.56 1.54 15.63"], "others": ["H 5.25 0.34 16.06", "H 7.95 1.71 16.04", "H -2.59 7.14 16.02", "H 2.74 4.15 16.02", "H 0.04 3.32 16.01", "H 5.55 5.74 16.00", "H 1.46 8.28 15.82", "H 8.53 0.20 15.75", "H 1.28 2.35 15.68", "H -1.03 7.37 15.63", "H 4.28 4.06 15.59", "H 7.11 5.55 15.57", "N 8.59 1.19 15.44", "N 0.62 8.70 15.44", "N 0.31 2.54 15.41", "N -1.89 6.91 15.33", "N 3.34 3.76 15.30", "N 6.16 5.33 15.30", "H 1.96 6.52 14.47", "H 4.63 7.91 14.46", "H 1.55 0.47 14.45", "H -0.99 5.11 14.41", "H 7.05 3.58 14.40", "H 4.26 2.07 14.39", "Ga 0.49 9.09 13.62", "Ga 2.99 4.50 13.61", "Ga -2.27 7.54 13.60", "Ga 0.18 3.04 13.59", "Ga 5.78 6.01 13.59", "Ga 8.22 1.51 13.52", "N 2.04 6.22 13.49", "N 1.71 0.17 13.49", "N -0.77 4.73 13.48", "N 4.85 7.74 13.47", "N 7.29 3.21 13.47", "N 4.50 1.70 13.46", "N 7.13 0.18 12.65", "N -0.93 1.72 12.64", "N -0.59 7.79 12.64", "N 1.85 3.23 12.63", "Ga 3.12 7.57 12.62", "Ga 0.32 6.09 12.62", "Ga 10.84 0.01 12.62", "N 4.65 4.75 12.62", "N -3.39 6.27 12.62", "Ga 2.78 1.54 12.60", "Ga -2.48 4.58 12.59", "Ga 5.56 3.05 12.59"]}, "run_times": ["r²SCAN+rVV10 relaxation of the starting surface in our DFT code, with other functionals' single points (144 atoms): 1,325 s on 16 vCPUs (Intel Xeon).", "r²SCAN+rVV10 relaxations of a gas in our DFT code, with other functionals' single points, 2 runs (2 to 4 atoms): 56 to 291 s each on 8 vCPUs (AMD EPYC).", "r²SCAN+rVV10 relaxations with the treatment undone, in our DFT code (144 atoms): 157 s on 16 vCPUs (AMD EPYC).", "HSE06 single points in our DFT code, from r²SCAN+rVV10's states, 2 runs (144 to 146 atoms): 49 to 78 s each on one H100.", "basin hopping on the learned potentials PET-MAD-XS and PET-MAD-S (1.6), 3 runs (146 atoms): 1,670 to 1,826 s each on 16 vCPUs (AMD EPYC, Intel Xeon).", "r²SCAN+rVV10 relaxations of a coverage's candidates in our DFT code, with other functionals' single points (146 atoms): 1,797 s on 16 vCPUs (AMD EPYC).", "relaxations with a learned potential, and not DFT, 3 runs (146 atoms): 1 to 2 s each on one shared H100.", "r²SCAN+rVV10 relaxations of the surfaces that products leave behind, in our DFT code, with other functionals' single points (142 atoms): 542 s on 16 vCPUs (AMD EPYC)."]}